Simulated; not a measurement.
{"material": "amorphous SiO₂/largely crystalline HfO₂ with an oxide layer of 75% Nb and 25% B", "family": "dipole layers between amorphous silica and largely crystalline hafnia", "design": {"dopant": "Nb", "codopant": "B", "share": 25}, "added_cations_1e14_per_cm2": {"B": 1.81, "Nb": 5.44}, "method": "Learned potentials made this structure. NEP89 quenched the two films, and PET-MAD relaxed them, and then, with every mass set to 25 u, melted the middle of the stack at 5000 K, held it at 3200 K for 4.5 ps, cooled it to 1400 K in 9 ps and then to 100 K, and relaxed it. r²SCAN at 500 eV (PAW, Γ point, dipole correction) then relaxed it for up to 12 steps, towards 0.12 eV/Å. Atoms tagged 0 stayed where the potentials put them, and those tagged 2 moved as one body. The undoped stacks' and crystalline oxides' values were calculated beforehand in the DFT code, with the same PAW files. A threshold shift is the vacuum step of a blank, which is the same stack with a layer of HfO₂, less this stack's.", "check_against_measurements": "This method missed its check: for six elements, differences between mean shifts were 0.32 V off, where 0.25 was allowed and predicting no change gives 0.44. That supports a large change's direction, and not its size. The other quantities are unchecked. No measured shift was compared for B. No measured shift was compared for Nb.", "limits": "There is no silicon channel, gate metal or fixed charge, and the layer was put at the interface by hand. The potentials have no explicit long-range electrostatics. PET-MAD's energies favour large dipoles more than r²SCAN's do, so it probably exaggerates differences between layers. The slab's free faces can set its gap. The melt's height is fixed by an assumed volume for each oxide, which the added thickness mostly repeats.", "note": "This is one small glass. Its step scatters from glass to glass by 0.6 to 1.2 V, depending on the layer, so only the mean of many is a prediction. A state's shares are as the DFT code divides it among the atoms, and another division would give other shares.", "zero_of_the_shifts": "The blank only adds HfO₂ to HfO₂, which should shift nothing, yet its vacuum step lies 0.26 ± 0.05 V from that of the stack with no layer, for an unknown cause. So the zero of these shifts is unsure by about that much, and those from the blank were mostly more negative than the measured ones. This layer's mean shift is negative from the blank and positive from the stack with no layer, so the calculation doesn't show which way it moves a threshold.", "threshold_shift_of_all_cells_V": {"mean": -0.247, "standard_error": 0.063, "cells": 122, "mean_from_the_stack_with_no_layer": 0.011}, "r2SCAN": {"vacuum_step_hafnia_less_silica_eV": -1.659, "slab_gap_eV": 3.394, "highest_filled_state_shares": {"Si": 0.0, "O": 0.94, "Hf": 0.05, "B": 0.0, "Nb": 0.01}, "lowest_empty_state_shares": {"Si": 0.0, "O": 0.3, "Hf": 0.04, "B": 0.0, "Nb": 0.66}, "threshold_shift_V": 0.418, "largest_force_left_eV_per_angstrom": 0.096, "dopants": {"B": {"effective_coordination_number": 2.93, "oxygen_bond_angstrom": 1.37, "share_of_its_oxygens_on_Si": 0.83, "share_of_its_oxygens_on_Hf": 0.17}, "Nb": {"effective_coordination_number": 4.77, "oxygen_bond_angstrom": 1.928, "share_of_its_oxygens_on_Si": 0.18, "share_of_its_oxygens_on_Hf": 0.61}}, "Si_O_Si_bridges": 42, "oxygens_on_one_Si": 12, "O_O_bonds": 0}, "structure_from_the_learned_potentials": {"cell_angstrom": [10.5, 10.5, 30.0], "elements": "Si Si O O O O Si Si O Si Si Si O O Si O O O O O Si Si Si O Si Si O O Si Si O Si O O O O O Si Si O O O O O O O O O O O Si O Si O O O Si O O O Si O O O O O O O O Si Si O O O O O Hf Hf Hf O O O Hf O O O O O Hf O Hf O Hf O O O O Hf O O Hf O Hf Hf Hf O O Hf Hf O Hf O O O O O Hf O O O O O Hf Hf Hf O Hf O Hf O O O O O O Hf O O O O O Hf O Hf O O B O Nb B Nb O O O O Nb O O Nb Nb O O O O O O O O O Nb", "tags": "11101110100010000010101010011111000100001110011001001010010111100110010111211111121212222121212112221222111211222212111221212112221111222222112111111111111111111111111111", "positions_angstrom": [[10.445, 0.027, 11.454], [8.349, 0.818, 9.45], [1.955, 5.692, 9.838], [2.651, 1.291, 7.477], [1.445, 0.075, 10.771], [8.435, 3.46, 12.72], [3.798, 9.574, 12.964], [8.625, 1.405, 6.368], [3.645, 8.346, 14.048], [2.862, 2.906, 7.408], [1.826, 6.92, 8.761], [10.411, 3.842, 6.318], [9.269, 5.918, 11.378], [6.499, 3.457, 7.641], [7.624, 4.631, 7.685], [4.256, 3.054, 6.486], [7.015, 5.874, 6.861], [8.949, 10.359, 5.945], [5.349, 10.104, 12.896], [7.37, 8.236, 5.82], [9.633, 9.337, 14.177], [3.783, 0.12, 7.515], [3.058, 4.542, 10.158], [3.461, 9.398, 6.484], [7.953, 6.044, 10.456], [7.291, 8.768, 9.026], [8.755, 1.414, 8.011], [0.092, 5.305, 13.754], [3.962, 3.015, 12.572], [8.365, 2.038, 12.027], [7.148, 1.119, 12.64], [5.307, 5.442, 11.798], [2.096, 7.242, 5.615], [6.136, 8.044, 8.136], [7.091, 1.838, 5.882], [4.875, 1.763, 12.064], [9.135, 4.276, 7.231], [0.604, 6.722, 6.102], [6.324, 7.329, 6.672], [3.176, 3.6, 8.866], [2.826, 0.2, 13.593], [10.272, 9.415, 12.663], [8.045, 2.068, 10.422], [7.843, 4.937, 9.249], [9.776, 2.42, 5.736], [7.596, 7.637, 10.175], [1.67, 8.336, 9.54], [1.421, 3.504, 6.901], [3.222, 7.095, 7.937], [9.866, 1.378, 12.166], [3.409, 7.758, 6.459], [8.639, 8.682, 8.067], [4.71, 7.132, 14.139], [4.869, 7.239, 5.951], [3.412, 9.108, 11.464], [10.0, 7.893, 5.837], [8.78, 8.806, 6.418], [9.447, 10.343, 10.169], [7.026, 10.352, 9.274], [6.853, 5.467, 11.5], [3.184, 1.257, 14.787], [6.02, 7.919, 14.838], [2.88, 3.537, 11.448], [5.224, 0.85, 7.29], [3.758, 9.966, 8.976], [10.197, 8.064, 15.072], [4.454, 5.334, 10.436], [0.204, 5.249, 5.481], [0.657, 6.54, 7.719], [2.588, 9.547, 10.139], [5.748, 2.313, 6.769], [4.985, 4.241, 12.814], [7.447, 1.99, 16.642], [3.15, 4.73, 20.087], [7.936, 2.562, 24.513], [1.063, 9.34, 17.133], [2.136, 5.969, 18.85], [4.999, 4.179, 20.471], [4.943, 8.08, 20.457], [9.942, 0.13, 15.089], [10.245, 2.701, 16.66], [2.686, 6.066, 24.507], [7.239, 5.999, 18.854], [10.378, 2.564, 24.456], [9.126, 2.47, 20.271], [7.938, 6.06, 24.508], [2.68, 9.565, 24.511], [10.332, 7.817, 22.499], [9.083, 7.813, 24.086], [0.914, 4.163, 18.914], [6.496, 9.561, 22.986], [8.385, 4.486, 15.236], [9.084, 0.81, 24.088], [4.363, 1.493, 18.299], [7.609, 4.308, 22.696], [6.339, 6.183, 16.954], [6.008, 6.098, 20.715], [3.83, 0.813, 24.086], [5.082, 0.812, 22.501], [7.611, 0.809, 22.7], [10.287, 0.856, 20.244], [5.083, 7.811, 22.499], [3.83, 7.814, 24.083], [3.832, 4.314, 24.088], [5.327, 8.112, 16.971], [1.024, 9.584, 20.765], [8.008, 9.098, 14.192], [1.246, 6.066, 22.98], [0.363, 0.783, 16.695], [6.231, 2.615, 20.917], [6.496, 6.06, 22.985], [7.61, 7.813, 22.698], [5.082, 4.312, 22.503], [10.334, 0.813, 22.5], [8.837, 7.807, 17.922], [10.379, 6.065, 24.453], [10.079, 7.727, 20.471], [3.845, 9.894, 20.222], [1.082, 2.566, 20.829], [2.36, 7.817, 22.692], [2.361, 0.816, 22.695], [8.951, 9.449, 20.357], [6.495, 2.559, 22.986], [5.226, 0.909, 20.297], [1.244, 9.566, 22.981], [3.728, 2.413, 20.488], [2.319, 9.315, 19.0], [10.374, 9.566, 24.455], [1.247, 2.565, 22.983], [2.685, 2.565, 24.512], [6.461, 9.782, 16.932], [4.356, 5.955, 15.182], [8.805, 6.122, 20.274], [3.116, 7.546, 19.885], [5.121, 9.561, 24.454], [9.083, 4.31, 24.083], [5.127, 2.561, 24.46], [5.129, 6.065, 24.459], [7.932, 9.562, 24.519], [2.361, 4.315, 22.696], [1.489, 1.054, 18.784], [10.002, 4.238, 20.34], [10.333, 4.311, 22.498], [7.824, 9.708, 18.682], [6.672, 0.809, 18.878], [6.28, 7.959, 18.839], [5.81, 0.847, 12.534], [8.593, 4.552, 18.299], [8.602, 3.481, 16.693], [7.352, 7.913, 14.268], [4.768, 4.919, 16.844], [3.152, 3.907, 17.735], [2.09, 1.304, 15.931], [3.3, 2.678, 14.002], [6.269, 9.615, 20.88], [2.423, 2.832, 19.162], [4.624, 0.811, 15.468], [0.856, 7.73, 18.915], [5.674, 1.269, 16.992], [0.026, 7.735, 16.914], [5.827, 4.506, 18.668], [0.866, 6.031, 20.837], [3.766, 9.057, 17.602], [4.97, 6.79, 12.607], [5.285, 3.21, 16.366], [7.848, 6.751, 13.86], [3.848, 6.397, 17.756], [0.965, 6.201, 17.001], [9.47, 0.328, 18.288], [8.976, 5.245, 13.237]]}, "structure_after_r2SCAN": {"cell_angstrom": [10.5, 10.5, 30.0], "elements": "Si Si O O O O Si Si O Si Si Si O O Si O O O O O Si Si Si O Si Si O O Si Si O Si O O O O O Si Si O O O O O O O O O O O Si O Si O O O Si O O O Si O O O O O O O O Si Si O O O O O Hf Hf Hf O O O Hf O O O O O Hf O Hf O Hf O O O O Hf O O Hf O Hf Hf Hf O O Hf Hf O Hf O O O O O Hf O O O O O Hf Hf Hf O Hf O Hf O O O O O O Hf O O O O O Hf O Hf O O B O Nb B Nb O O O O Nb O O Nb Nb O O O O O O O O O Nb", "tags": "11101110100010000010101010011111000100001110011001001010010111100110010111211111121212222121212112221222111211222212111221212112221111222222112111111111111111111111111111", "positions_angstrom": [[10.529, 0.164, 11.334], [8.33, 0.842, 9.446], [1.992, 5.714, 9.84], [2.651, 1.291, 7.477], [1.492, 0.208, 10.6], [8.619, 3.62, 12.634], [3.908, 9.735, 12.904], [8.625, 1.405, 6.368], [3.87, 8.516, 14.008], [2.862, 2.906, 7.408], [1.826, 6.92, 8.761], [10.411, 3.842, 6.318], [9.417, 6.0, 11.185], [6.499, 3.457, 7.641], [7.624, 4.631, 7.685], [4.256, 3.054, 6.486], [7.015, 5.874, 6.861], [8.949, 10.359, 5.945], [5.455, 10.248, 12.721], [7.37, 8.236, 5.82], [9.856, 9.622, 14.055], [3.783, 0.12, 7.515], [3.132, 4.598, 10.116], [3.461, 9.398, 6.484], [8.019, 6.083, 10.397], [7.291, 8.768, 9.026], [8.755, 1.414, 8.011], [0.338, 5.478, 13.522], [4.072, 3.183, 12.519], [8.454, 2.188, 11.975], [7.239, 1.317, 12.662], [5.409, 5.571, 11.691], [2.096, 7.242, 5.615], [6.136, 8.044, 8.136], [7.091, 1.838, 5.882], [4.987, 1.938, 12.011], [9.135, 4.276, 7.231], [0.604, 6.722, 6.102], [6.324, 7.329, 6.672], [3.176, 3.6, 8.866], [3.005, 0.365, 13.612], [10.496, 9.575, 12.556], [8.044, 2.12, 10.388], [7.843, 4.937, 9.249], [9.776, 2.42, 5.736], [7.604, 7.664, 10.176], [1.678, 8.341, 9.549], [1.421, 3.504, 6.901], [3.222, 7.095, 7.937], [9.95, 1.508, 12.049], [3.409, 7.758, 6.459], [8.639, 8.682, 8.067], [4.976, 7.343, 13.947], [4.869, 7.239, 5.951], [3.372, 9.213, 11.477], [10.0, 7.893, 5.837], [8.78, 8.806, 6.418], [9.459, 10.391, 10.137], [7.026, 10.352, 9.274], [6.974, 5.514, 11.491], [3.424, 1.468, 14.745], [6.287, 8.172, 14.58], [2.954, 3.645, 11.426], [5.224, 0.85, 7.29], [3.758, 9.966, 8.976], [10.412, 8.375, 14.973], [4.551, 5.387, 10.334], [0.204, 5.249, 5.481], [0.657, 6.54, 7.719], [2.589, 9.58, 10.106], [5.748, 2.313, 6.769], [5.056, 4.43, 12.754], [7.84, 2.387, 16.441], [3.462, 5.206, 19.847], [8.269, 3.09, 24.279], [1.335, 9.771, 16.929], [2.443, 6.464, 18.663], [5.311, 4.685, 20.251], [5.262, 8.584, 20.23], [10.177, 0.458, 14.903], [10.588, 3.142, 16.444], [3.019, 6.595, 24.272], [7.596, 6.501, 18.668], [10.71, 3.093, 24.222], [9.457, 2.957, 20.041], [8.271, 6.589, 24.274], [3.012, 10.094, 24.276], [10.664, 8.346, 22.265], [9.415, 8.342, 23.851], [1.241, 4.641, 18.682], [6.828, 10.09, 22.751], [8.65, 4.884, 15.092], [9.416, 1.339, 23.854], [4.677, 1.858, 18.088], [7.942, 4.837, 22.462], [6.673, 6.672, 16.77], [6.336, 6.603, 20.501], [4.162, 1.341, 23.852], [5.415, 1.34, 22.267], [7.944, 1.338, 22.466], [10.606, 1.329, 20.037], [5.415, 8.339, 22.265], [4.163, 8.343, 23.849], [4.165, 4.842, 23.853], [5.678, 8.597, 16.722], [1.374, 10.083, 20.549], [8.241, 9.382, 14.041], [1.579, 6.595, 22.746], [0.56, 1.177, 16.5], [6.544, 3.127, 20.682], [6.829, 6.589, 22.75], [7.943, 8.341, 22.464], [5.415, 4.84, 22.268], [10.666, 1.341, 22.266], [9.151, 8.227, 17.906], [10.712, 6.594, 24.219], [10.384, 8.221, 20.244], [4.184, 10.379, 20.018], [1.405, 3.091, 20.618], [2.693, 8.345, 22.457], [2.694, 1.344, 22.46], [9.3, 9.969, 20.23], [6.828, 3.087, 22.752], [5.536, 1.428, 20.052], [1.576, 10.094, 22.746], [4.052, 2.914, 20.254], [2.652, 9.827, 18.77], [10.707, 10.094, 24.221], [1.579, 3.093, 22.748], [3.018, 3.094, 24.277], [6.843, 10.205, 16.749], [4.725, 6.128, 14.965], [9.128, 6.597, 20.134], [3.472, 8.027, 19.639], [5.454, 10.09, 24.219], [9.416, 4.838, 23.849], [5.46, 3.09, 24.225], [5.461, 6.594, 24.225], [8.264, 10.09, 24.284], [2.694, 4.843, 22.462], [1.769, 1.512, 18.607], [10.326, 4.72, 20.115], [10.665, 4.839, 22.263], [8.055, 10.173, 18.622], [7.004, 1.342, 18.646], [6.574, 8.433, 18.631], [5.918, 1.019, 12.467], [8.945, 5.037, 18.124], [8.937, 3.899, 16.546], [7.62, 8.175, 14.023], [5.129, 5.329, 16.69], [3.527, 4.249, 17.519], [2.392, 1.563, 15.935], [3.419, 2.873, 13.948], [6.653, 10.135, 20.586], [2.726, 3.296, 18.932], [4.932, 1.118, 15.312], [1.204, 8.235, 18.727], [6.014, 1.723, 16.783], [0.305, 8.162, 16.803], [6.192, 4.981, 18.472], [1.207, 6.545, 20.601], [4.098, 9.48, 17.393], [5.111, 6.991, 12.403], [5.659, 3.588, 16.201], [8.137, 7.046, 13.567], [4.13, 6.782, 17.489], [1.255, 6.64, 16.853], [9.748, 0.754, 18.117], [9.205, 5.434, 13.067]]}, "run_times": ["melt and quench of 2 cells with the learned potential PET-MAD, 64 runs (170 atoms): 2,084 to 5,626 s each on 4 vCPUs (AMD EPYC, Intel Xeon).", "r²SCAN relaxation, 126 runs (170 atoms): 123 to 1,141 s each on 16 vCPUs (AMD EPYC, Intel Xeon).", "HSE06 single point, 4 runs (170 atoms): 560 to 1,243 s each on 16 vCPUs (Intel Xeon)."]}